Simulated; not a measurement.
{"material": "amorphous SiO₂", "defect": "interstitial Ca", "method": "These results are calculated by density functional theory, in the hybrid HSE06 unless a key names another functional. The film is modelled by 6 periodic cells, with no surface, which were chosen from 12 for a low energy, a wide gap and few dangling bonds. First the learned potential PET-MAD-S 1.6 quenched them from the melt at about 80 K/ps, with springs to keep hot anions from pairing. r²SCAN then aged each by keeping whichever of over 100 local disturbances lowered it, and r²SCAN+rVV10 relaxed it to zero stress. Plain r²SCAN then relaxed its atoms once more. Each site is a random hollow of a cell. The film only relaxes about the defect, and isn't melted or annealed with it, so an impurity that was there during growth may be bonded otherwise. The search can move the defect by a bond or more, and to another place at each charge. Our plane-wave PAW DFT code relaxed each charge at fixed volume and spin, first in r²SCAN (500 eV) from distorted starts and from the neighbouring charges' structures, and then in HSE06 (450 eV) from the best of those, at the k-point (¼, ¼, ¼), with Γ too for the band edges. Spin–orbit coupling and zero-point motion are left out. Charged cells have Kumagai and Oba's correction, and vertical levels that of Gake et al., both in our own code, with the film's dielectric constants from perturbation theory in r²SCAN, at Γ in one to three of its cells.", "known_error": "In our tests, mostly on vacancies, H and main-group guests in oxides and nitrides, a site's thermodynamic level in HSE06 moved by 0.05 eV in VASP at the same structures (root mean square), by 0.2 in a cell four times as large, and by 0.2 with 60% more starts, which moved a mean of six sites by 0.1. Most hardly moved, and a few by 1 eV or more. Those starts moved HSE06's vertical levels by 0.4 eV, and formation energies in both HSE06 and r²SCAN by 0.2, apart from two sites in Si₃N₄. Where we compared them, HSE06's gaps of such cells lay from about 1.5 eV under measured ones (SiO₂ and AlN) to about 1 over (Nb₂O₅), so whether a level near an edge is in a real film's gap isn't settled.", "check_against_measurements": "In HSE06, eleven vertical levels in amorphous oxides were 0.9 eV from measured absorption, photoemission and detrapping energies (root mean square), which misses our bar of 0.6, though an absorption also has the attraction that these leave out. The error in a change was 1.2 eV, against 2.1 for predicting none. HSE06's thermodynamic levels in two silicate glasses failed against redox potentials in melts: under 80% of pairs were in order, and changes were worse than predicting none. A melt compensates each charge and these cells don't, and the errors follow the defect's charge, by about 1 eV for each unit.", "warnings": ["Some of these results are doubtful; see the notes after them."], "definitions": "A level is the Fermi level at which two relaxed charges are equal in energy, whatever barrier lies between them. A vertical level keeps the atoms of its first charge, and has no attraction between electron and hole. Each method's edges are its own highest filled and lowest empty levels of the same cell with nothing added. They can be tail states, and they and the film's own traps can lie on the miscoordinated atoms that a fast quench leaves. U is the level at which a charge gains an electron less that at which it loses one. It is given only at sites where every carrier is on or beside the defect, and the spin on the Ca changes in both steps with no bond between anions made or broken, so its mean needn't be the difference of the mean levels. A carrier counts as spread if under about half of it lies in a sphere of 15 atoms' volume. So small a cell can't hold a shallow, hydrogen-like state. A state with no unpaired electron is spin-restricted. Each method has its own state of each charge, which is the lowest that it found, except that one with a spread carrier has to be 0.7 eV lower to count, and one with a carrier trapped elsewhere 0.5 eV. Charges that weren't tried can be lower, as the film itself can trap further carriers. A bond is any contact within 0.45 Å of the covalent radii's sum that no third atom bridges at over 80°. Formation energies have the Fermi level at the method's own valence edge, and exchange atoms with fcc Ca. They leave out what the glass itself gained, where undoing the defect shows a gain. If the Ca held all the change, its formal valence would be the charge. An atom's spin or share is that in its Voronoi cell.", "charges_tried": ["+2", "+1", "0"], "site": "2 of 6", "place_angstrom": [9.16, 4.68, 2.27], "the_host_cells_atoms_by_number_of_bonds_in_r2scan": {"O": {"2": 72}, "Si": {"4": 36}}, "structure_before_relaxing_made_from_the_r2scan_host": {"lattice_angstrom": [[11.727, 0.015, -0.007], [0.015, 11.403, 0.171], [-0.007, 0.171, 11.573]], "positions_angstrom": {"O1": [3.82, 2.45, 1.67], "O2": [4.86, 1.62, 11.24], "O3": [5.85, 9.45, 1.54], "O4": [7.17, 10.68, 3.38], "O5": [0.85, 3.22, 7.81], "O6": [8.36, 8.76, 2.03], "O7": [6.43, 3.31, 5.99], "O8": [9.11, 4.17, 11.43], "O9": [11.18, 3.27, 10.03], "O10": [3.22, 9.47, 1.35], "O11": [8.32, 3.77, 4.19], "O12": [1.16, 5.36, 11.24], "O13": [7.91, 1.78, 7.53], "O14": [8.79, 6.46, 0.84], "O15": [11.63, 5.28, 2.88], "O16": [5.78, 6.83, 11.23], "O17": [3.09, 5.37, 9.44], "O18": [7.32, 2.04, 10.7], "O19": [3.64, 5.29, 0.4], "O20": [8.17, 5.28, 6.36], "O21": [9.35, 11.15, 6.89], "O22": [2.46, 0.52, 0.26], "O23": [4.16, 6.84, 4.23], "O24": [1.59, 3.27, 2.78], "O25": [9.71, 1.6, 11.51], "O26": [4.35, 0.02, 2.32], "O27": [10.11, 4.2, 7.78], "O28": [1.82, 3.36, 5.32], "O29": [9.74, 2.1, 5.67], "O30": [3.39, 2.97, 7.4], "O31": [10.5, 1.63, 8.13], "O32": [2.71, 7.66, 7.98], "O33": [7.91, 6.12, 9.99], "O34": [2.26, 5.29, 6.94], "O35": [10.15, 9.5, 11.03], "O36": [11.37, 3.28, 1.02], "O37": [10.45, 6.17, 10.46], "O38": [9.48, 6.71, 3.33], "O39": [6.07, 1.78, 3.05], "O40": [0.41, 8.67, 6.94], "O41": [2.91, 10.07, 10.35], "O42": [8.49, 11.21, 10.05], "O43": [2.39, 10.21, 7.74], "O44": [5.48, 5.63, 2.1], "O45": [10.49, 5.0, 5.21], "O46": [3.56, 0.79, 8.89], "O47": [9.61, 8.83, 5.98], "O48": [8.69, 1.38, 3.32], "O49": [3.83, 4.37, 3.79], "O50": [10.86, 8.05, 1.54], "O51": [5.88, 4.16, 11.47], "O52": [2.65, 8.63, 5.55], "O53": [0.72, 6.24, 8.84], "O54": [0.58, 7.9, 10.9], "O55": [0.8, 9.96, 0.5], "O56": [4.88, 9.89, 8.46], "O57": [7.2, 9.56, 7.13], "O58": [11.51, 7.32, 4.8], "O59": [6.25, 5.4, 4.52], "O60": [7.83, 11.16, 0.94], "O61": [7.63, 8.71, 10.56], "O62": [7.03, 0.81, 5.27], "O63": [10.34, 6.71, 7.13], "O64": [10.8, 2.86, 3.47], "O65": [5.33, 1.24, 7.14], "O66": [3.54, 1.84, 4.09], "O67": [5.32, 2.93, 9.14], "O68": [4.46, 9.29, 3.81], "O69": [5.12, 8.33, 6.26], "O70": [9.31, 9.15, 8.58], "O71": [6.15, 7.63, 8.66], "O72": [2.7, 3.19, 10.94], "Si73": [8.33, 0.85, 11.11], "Si74": [0.28, 6.41, 10.38], "Si75": [0.06, 3.68, 2.53], "Si76": [5.88, 2.74, 10.65], "Si77": [4.47, 9.85, 2.3], "Si78": [10.8, 6.07, 4.03], "Si79": [5.82, 8.86, 7.63], "Si80": [11.47, 8.79, 0.22], "Si81": [9.37, 1.3, 7.03], "Si82": [6.67, 1.8, 6.49], "Si83": [3.46, 10.57, 8.91], "Si84": [10.33, 3.1, 11.4], "Si85": [8.88, 9.63, 10.06], "Si86": [6.84, 7.34, 10.1], "Si87": [11.11, 3.1, 8.43], "Si88": [3.4, 1.83, 0.23], "Si89": [8.82, 9.66, 7.13], "Si90": [2.02, 8.8, 7.04], "Si91": [7.33, 9.98, 1.93], "Si92": [4.92, 5.55, 3.63], "Si93": [2.36, 10.31, 0.25], "Si94": [4.12, 8.26, 4.99], "Si95": [10.93, 7.91, 6.2], "Si96": [4.49, 1.52, 2.82], "Si97": [7.23, 0.81, 3.68], "Si98": [7.3, 4.45, 5.26], "Si99": [9.41, 2.56, 4.17], "Si100": [9.04, 5.75, 11.09], "Si101": [2.69, 3.24, 3.97], "Si102": [2.24, 6.15, 8.3], "Si103": [2.64, 4.81, 10.9], "Si104": [4.38, 2.0, 8.19], "Si105": [9.36, 7.51, 1.93], "Si106": [5.25, 5.38, 0.51], "Si107": [9.77, 5.28, 6.65], "Si108": [2.07, 3.68, 6.87], "Ca109": [9.16, 4.68, 2.27]}}, "gap_in_hse06_ev": 7.51, "gap_in_r2scan_ev": 6.36, "levels": [{"charges": "+2/+1", "above_valence_edge_in_hse06_ev": 5.21, "below_conduction_edge_in_hse06_ev": 2.3, "above_valence_edge_in_r2scan_ev": 4.24, "notes_on_hse06": ["Here the spin changes on the atoms beside the Ca, and hardly on the Ca itself."]}, {"charges": "+1/0", "above_valence_edge_in_hse06_ev": 4.01, "below_conduction_edge_in_hse06_ev": 3.5, "above_valence_edge_in_r2scan_ev": 3.21, "notes_on_hse06": ["Here the spin changes on the atoms beside the Ca, and hardly on the Ca itself."]}, {"charges": "+2/0", "above_valence_edge_in_hse06_ev": 4.61, "below_conduction_edge_in_hse06_ev": 2.9, "above_valence_edge_in_r2scan_ev": 3.72}], "vertical_levels": [{"from_charge": "+1", "to_charge": "+2", "above_valence_edge_in_hse06_ev": 0.65, "below_conduction_edge_in_hse06_ev": 6.86}, {"from_charge": "+1", "to_charge": "0", "above_valence_edge_in_hse06_ev": 5.72, "below_conduction_edge_in_hse06_ev": 1.79}, {"from_charge": "0", "to_charge": "+1", "above_valence_edge_in_hse06_ev": 2.32, "below_conduction_edge_in_hse06_ev": 5.19}], "states_in_hse06": [{"charge": "+2", "unpaired_electrons": 0, "lowest_of_the_charges_tried_at_fermi_levels": "below 4.61 eV", "formation_energy_in_r2scan_ev": -8.26, "correction_included_in_hse06_ev": 2.03, "bonds_of_the_added_Ca": "O at 2.39, O at 2.44, O at 2.46, O at 2.48, O at 2.54, O at 2.74 Å", "unpaired_electrons_tried_in_either_method": [0], "starts": {"HSE06": 2, "r²SCAN": 10}, "largest_force_ev_per_angstrom": 0.02, "relaxed_positions_of_atoms_that_moved_over_0.15_angstrom": {"O8": [9.08, 4.17, 11.65], "O18": [7.33, 2.05, 10.86], "O23": [4.22, 6.92, 4.08], "O30": [3.32, 3.01, 7.57], "O39": [6.11, 1.9, 2.88], "O44": [5.58, 5.44, 2.05], "O48": [8.61, 1.6, 3.2], "O62": [6.98, 0.94, 5.18], "O65": [5.24, 1.33, 7.02], "Ca109": [7.43, 3.7, 1.9]}}, {"charge": "+1", "unpaired_electrons": 1, "carriers": "on or beside the defect", "formation_energy_in_r2scan_ev": -4.01, "correction_included_in_hse06_ev": 0.63, "bonds_of_the_added_Ca": "O at 2.08, O at 2.46, O at 2.49, O at 2.52, O at 2.87, Si at 3.17 Å", "atoms_with_most_spin": [{"atom": "Si106", "spin": 0.56, "from_the_added_atom_angstrom": 3.2, "bonds": "O at 1.60, O at 1.63, O at 1.64, Ca at 3.17 Å"}, {"atom": "Ca109", "spin": 0.12}, {"atom": "O44", "spin": 0.1, "from_the_added_atom_angstrom": 3.8, "bonds": "Si at 1.63, Si at 1.64 Å"}], "unpaired_electrons_tried_in_either_method": [1], "starts": {"HSE06": 2, "r²SCAN": 13}, "largest_force_ev_per_angstrom": 0.033, "relaxed_positions_of_atoms_that_moved_over_0.15_angstrom": {"O1": [3.81, 2.3, 1.58], "O2": [4.9, 1.26, 11.18], "O3": [5.76, 9.65, 1.47], "O5": [0.63, 3.02, 7.71], "O6": [8.05, 8.56, 2.17], "O7": [6.42, 3.37, 5.85], "O8": [9.1, 4.21, 11.63], "O11": [8.28, 3.87, 4.0], "O12": [1.45, 5.11, 11.26], "O13": [7.65, 1.67, 7.45], "O14": [8.95, 6.47, 0.94], "O16": [5.92, 7.14, 11.32], "O17": [3.25, 5.47, 9.4], "O18": [7.36, 1.4, 10.37], "O19": [4.0, 5.2, 0.3], "O21": [9.32, 11.19, 6.74], "O23": [4.06, 6.76, 4.83], "O25": [9.61, 1.69, 11.71], "O26": [4.24, -0.06, 2.71], "O28": [1.91, 3.51, 5.41], "O29": [9.51, 2.21, 5.68], "O30": [3.22, 3.12, 7.66], "O31": [10.2, 1.66, 8.15], "O32": [2.8, 7.63, 7.77], "O33": [8.06, 6.21, 10.09], "O34": [1.8, 5.3, 7.23], "O35": [10.5, 8.86, 10.82], "O37": [10.69, 5.95, 10.65], "O39": [6.06, 1.78, 2.84], "O42": [9.23, 11.05, 10.22], "O44": [4.97, 6.49, 2.29], "O48": [8.58, 1.51, 3.24], "O49": [3.74, 4.55, 3.64], "O50": [10.65, 8.42, 1.8], "O51": [6.26, 3.52, 11.48], "O52": [2.7, 8.94, 5.54], "O53": [0.96, 6.74, 9.29], "O54": [0.74, 7.51, 11.83], "O59": [6.24, 5.38, 4.24], "O60": [8.03, 10.95, 0.94], "O61": [7.87, 8.78, 10.5], "O62": [6.84, 0.85, 5.16], "O65": [5.03, 1.39, 6.89], "O66": [3.66, 2.05, 4.12], "O67": [5.39, 2.68, 9.09], "O68": [4.58, 8.99, 3.73], "O69": [5.19, 8.53, 6.34], "O70": [9.52, 9.16, 8.45], "O72": [3.03, 3.13, 10.77], "Si73": [8.53, 0.62, 11.11], "Si74": [0.52, 6.33, 10.77], "Si76": [6.01, 2.29, 10.54], "Si80": [11.55, 8.65, 0.47], "Si81": [9.16, 1.3, 6.99], "Si82": [6.46, 1.84, 6.37], "Si85": [9.27, 9.46, 10.0], "Si86": [7.0, 7.45, 10.14], "Si87": [10.93, 3.06, 8.42], "Si88": [3.5, 1.7, 0.11], "Si92": [4.73, 5.8, 3.75], "Si94": [4.14, 8.35, 5.13], "Si98": [7.26, 4.54, 5.14], "Si100": [9.2, 5.8, 11.17], "Si102": [2.24, 6.28, 8.43], "Si103": [2.96, 4.74, 10.82], "Si105": [9.3, 7.57, 2.09], "Si106": [5.35, 5.89, 0.82], "Si108": [1.9, 3.71, 7.0], "Ca109": [7.34, 3.57, 1.69]}}, {"charge": "0", "unpaired_electrons": 0, "carriers": "on or beside the defect", "lowest_of_the_charges_tried_at_fermi_levels": "above 4.61 eV", "formation_energy_in_r2scan_ev": -0.81, "bonds_of_the_added_Ca": "O at 2.04, O at 2.41, O at 2.48, O at 2.76, O at 2.77, Si at 2.92 Å", "other_minima": [{"uncorrected_energy_over_this_in_hse06_ev": 0.13, "unpaired_electrons": 0}], "unpaired_electrons_tried_in_either_method": [0, 2], "starts": {"HSE06": 3, "r²SCAN": 32}, "largest_force_ev_per_angstrom": 0.042, "relaxed_positions_of_atoms_that_moved_over_0.15_angstrom": {"O1": [3.82, 2.29, 1.56], "O2": [4.88, 1.18, 11.16], "O3": [5.74, 9.7, 1.51], "O5": [0.65, 2.97, 7.68], "O6": [8.01, 8.53, 2.14], "O7": [6.38, 3.39, 5.77], "O9": [11.06, 3.13, 10.0], "O11": [8.25, 3.89, 3.97], "O12": [1.56, 5.14, 11.32], "O13": [7.67, 1.76, 7.41], "O14": [9.2, 6.57, 0.89], "O16": [5.89, 7.28, 11.32], "O17": [3.31, 5.49, 9.42], "O18": [7.3, 1.06, 10.21], "O19": [4.2, 5.13, 0.26], "O20": [8.14, 5.31, 6.21], "O21": [9.27, 11.22, 6.67], "O23": [3.97, 6.78, 4.8], "O25": [9.46, 1.77, 11.7], "O26": [4.14, -0.07, 2.74], "O28": [1.98, 3.59, 5.44], "O29": [9.53, 2.24, 5.64], "O30": [3.25, 3.16, 7.71], "O31": [10.2, 1.63, 8.1], "O32": [2.82, 7.62, 7.76], "O33": [8.1, 6.3, 10.12], "O34": [1.74, 5.3, 7.34], "O35": [10.56, 8.75, 10.76], "O37": [10.76, 5.87, 10.61], "O39": [6.04, 1.68, 2.84], "O42": [9.45, 11.02, 10.37], "O43": [2.34, 10.17, 7.89], "O44": [4.86, 6.59, 2.27], "O48": [8.55, 1.49, 3.26], "O49": [3.75, 4.57, 3.6], "O50": [10.62, 8.6, 1.81], "O51": [6.7, 5.27, 12.8], "O52": [2.7, 8.97, 5.57], "O53": [1.05, 6.83, 9.4], "O54": [0.68, 7.46, 11.98], "O59": [6.19, 5.51, 4.3], "O60": [8.04, 10.96, 1.0], "O61": [7.9, 8.86, 10.49], "O62": [6.8, 0.84, 5.19], "O65": [5.03, 1.44, 6.91], "O66": [3.64, 2.07, 4.11], "O67": [5.42, 2.65, 9.16], "O68": [4.57, 9.02, 3.76], "O69": [5.19, 8.49, 6.34], "O70": [9.54, 9.24, 8.44], "O71": [6.3, 7.74, 8.73], "O72": [3.06, 3.13, 10.77], "Si73": [8.52, 0.56, 11.1], "Si74": [0.56, 6.31, 10.85], "Si76": [6.13, 2.2, 10.62], "Si80": [11.54, 8.65, 0.47], "Si81": [9.15, 1.34, 6.93], "Si82": [6.45, 1.89, 6.36], "Si85": [9.34, 9.46, 10.01], "Si86": [7.0, 7.52, 10.18], "Si87": [10.95, 3.03, 8.39], "Si88": [3.52, 1.68, 0.08], "Si92": [4.71, 5.86, 3.7], "Si94": [4.12, 8.34, 5.14], "Si98": [7.23, 4.58, 5.08], "Si100": [9.25, 5.83, 11.16], "Si101": [2.72, 3.41, 4.03], "Si102": [2.27, 6.3, 8.49], "Si103": [3.07, 4.75, 10.86], "Si105": [9.33, 7.63, 2.08], "Si106": [5.46, 5.97, 0.86], "Si108": [1.92, 3.73, 7.04], "Ca109": [7.41, 3.19, 1.42]}}], "notes_on_the_results": {"warnings": ["HSE06 often shares a hole between two O in silica, as at five of our six sites of Al there, where spin resonance finds it on one."]}}